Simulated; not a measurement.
{"formula": "LuNbO4", "space_group": "C2/c", "property": "relaxed structure and formation energy", "method": {"name": "r²SCAN", "program": "dft", "known_error": "On oxides and halides in our tests, it missed measured formation enthalpies by 0.07 eV per atom and volumes by 1% on average. Its competing phases and elements may have used one too. Put on one zero, their energies agreed within 0.13 meV per atom in nine of ten, but about one magnetic run in fifty ended in another state."}, "notes": ["A learned potential took the relaxation's first steps, and DFT finished it. No distortion of lower symmetry was looked for, except any that an order of spins or orbitals brings, so the crystal may be unstable against one.", "The hull is built from a list of measured and predicted phases of these elements, in the same method. Most of those were relaxed by a learned potential and then loosely by DFT, which in a few left the potential's cell as it was.", "In our tests the cohesive energies of 22 transition metals missed by 0.4 eV per atom on average, and a compound carries its elements' errors in proportion.", "A label such as O1 counts that element's sites, in the structure's order.", "The formation energy is relative to hcp Lu (ferromagnetic in r²SCAN, unlike the real metal; the moments lower that metal by about 25 meV per Lu atom), bcc Nb and O₂ molecules.", "In a wide-gap oxide of Ti, V, Nb, Ta, Mo or W, the gap in r²SCAN is typically 0 to 15% below the measured edge of absorption, by our tests."], "structure": {"cell": {"a": 7.014, "b": 10.833, "c": 5.054, "beta": 132.17}, "sites": [["Lu", "4e", 0, 0.1282, 0.25], ["Nb", "4e", 0, 0.6097, 0.25], ["O", "8f", 0.1651, 0.2881, 0.6631], ["O", "8f", 0.2499, 0.0324, 0.793]], "relaxed_in": "r²SCAN", "before_relaxation": {"source": "a calculated one from the Materials Project", "space_group": "C2/c", "cell": {"a": 6.999, "b": 10.791, "c": 5.055, "beta": 132.24}, "sites": [["Lu", "4e", 0, 0.1283, 0.25], ["Nb", "4e", 0, 0.6099, 0.25], ["O", "8f", 0.1696, 0.2866, 0.6649], ["O", "8f", 0.2474, 0.0317, 0.785]]}}, "values": {"formation_energy_eV_per_atom": -3.426, "energy_above_hull_meV_per_atom": 0, "cohesive_energy_eV_per_atom": 7.11, "band_gap_eV": 4.09, "gap_is_direct": false, "least_direct_gap_eV": 4.18, "density_g_per_cm3": 7.75, "volume_Å3_per_atom": 11.86, "magnetic_order": "none", "dimensions_of_bonding": 3, "is_polar": false, "nearest_neighbours_Å": {"Nb–O": 1.86, "Lu–O": 2.27}, "neighbours": {"Lu": "8 O at 2.27 to 2.37 Å", "Nb": "6 O (2 at 1.86, 2 at 1.92 and 2 at 2.45 Å) [2 more O at 2.95 Å]", "O1": "1 Nb at 1.86 Å and 2 Lu at 2.27 and 2.33 Å", "O2": "2 Nb at 1.92 and 2.45 Å and 2 Lu at 2.28 and 2.37 Å"}, "shortest_distances_of_other_pairs_Å": {"Nb–Nb": 3.47, "Lu–Nb": 3.51, "Lu–Lu": 3.71}, "lowest_mixture_of_other_formulas": [{"formula": "Lu3NbO7", "space_group": "P-1", "share_of_atoms": 0.611, "formation_energy_eV_per_atom": -3.596, "structure_is_by_analogy": true}, {"formula": "Nb2O5", "space_group": "C2/c", "share_of_atoms": 0.389, "formation_energy_eV_per_atom": -2.889, "structure_is_from": "the Materials Project"}], "energy_above_that_mixture_meV_per_atom": -105}, "notes_on_the_results": {"notes": ["Through its 8 O, Lu shares edges with 4 Lu and 4 Nb, and corners with 4 Nb. Through its 6 O, Nb shares edges with 4 Lu and 2 Nb, and corners with 4 Lu.", "Another structure of this formula, one built by analogy with a form of DyNbO₄, in space group I4_1/a, lies 2 meV per atom above the crystal, which counts as a tie, and has nearly the same volume.", "The relaxed crystal is itself among the listed phases, one from the Materials Project, and the Materials Project or the COD lists a sample in its space group.", "No moments survive from a start with parallel spins.", "The band gap is indirect, from Γ to a point near k = (0.09, 0, 0.4). The least direct gap lies at Γ. Here k is in the reciprocal axes of the conventional cell."]}, "run_times": {"relaxation_and_ground_state": ["r²SCAN single point, 2 runs (12 atoms): 14 s (288 k-points) and 23 s (75 k-points, spin-polarised) on 4 vCPUs.", "r²SCAN relaxation (12 atoms, 75 k-points, 7 steps): 16 s on 4 vCPUs (Intel Xeon Platinum 8488C).", "r²SCAN single point with band energies, 2 runs (12 atoms, 75 k-points): 12 s (bands at 143 k-points) and 12 s (bands at 15 k-points) on 4 vCPUs.", "r²SCAN single point with band energies (12 atoms, 75 k-points, bands at 24 k-points): 3 s on 16 vCPUs (AMD EPYC).", "Together these used 5.9 vCPU-minutes."]}}